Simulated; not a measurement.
{"formula": "AuSn2", "space_group": "Pbca", "property": "plasma frequency and Fermi velocity", "method": {"name": "r²SCAN", "program": "The DFT code and BoltzTraP2 26.3.1", "known_error": "In our tests on 28 metals, its plasma frequencies missed the measured ones by 13% in the median and were mostly too high, most of all in the magnets Fe and FeSn, at 1.7 and 2.6 times the measured."}, "notes": ["BoltzTraP2 interpolated the bands from 3136 irreducible k-points. The sums over the Fermi surface are at 300 K, without spin–orbit coupling. The plasma frequency is Drude's, unscreened. All electrons are taken to have one mean free path λ, which isn't calculated. Correlations that make electrons heavier are left out.", "The remaining notes are on the crystal's structure and ground state.", "r²SCAN puts grey tin, the reference for Sn, about 0.1 eV per atom too far below white tin, the metal (against the real difference in Mehl et al., arXiv:2010.07168). So a metal's formation energy can be about 0.1 eV too high for each Sn atom, as our fit to measured intermetallics also finds, with a wide scatter. That changes its energy above the hull only where elemental Sn is a competing phase."], "values": {"plasma_frequency_eV": 3.42, "rms_fermi_velocity_1e5_m_per_s": 5.97, "resistivity_times_mean_free_path_1e-16_ohm_m2": 26.8, "lowest_plasma_frequency_eV": 2.85, "highest_plasma_frequency_eV": 3.71, "resistivity_times_mean_free_path_along_best_axis_1e-16_ohm_m2": 23.2, "resistivity_times_mean_free_path_along_worst_axis_1e-16_ohm_m2": 35.3}, "structure": {"cell": {"a": 6.95, "b": 7.071, "c": 12.044}, "sites": [["Au", "8c", 0.0105, 0.118, 0.1188], ["Sn", "8c", 0.1282, 0.0179, 0.6732], ["Sn", "8c", 0.1452, 0.2592, 0.412]], "relaxed_in": "r²SCAN", "starting_structure": "a measured one from the Crystallography Open Database"}, "ground_state": {"method": "r²SCAN", "program": "dft", "energy_above_hull_meV_per_atom": 8, "magnetic_order": "none"}, "notes_on_the_results": {"notes": ["The plasma frequency is 3.71 eV along a, 3.63 along b and 2.85 along c, with a root mean square of 3.42.", "The resistivity times λ is 23.2 × 10⁻¹⁶ Ω m² along a, 24.7 along b and 35.3 along c, with a harmonic mean of 26.8."]}, "run_times": {"this_property": ["r²SCAN single point with band energies, 16 runs (24 atoms, 72 k-points): from 37 s (bands at 36 k-points) to 4.9 min (bands at 628 k-points) on 16 vCPUs, summing to 55 min.", "BoltzTraP2, band interpolation and Boltzmann transport, 6 runs (24 atoms): from 4 s (10 bands, 36 irreducible k-points) to 59 s (11 bands, 3,136 irreducible k-points) on 4 vCPUs, summing to 86 s.", "Together these used 15 vCPU-hours."]}}